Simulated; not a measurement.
{"conductor": "TiN (rock salt)", "boundary": "Σ9 (114)[1-10] symmetric tilt boundary", "disorientation_deg": 38.9, "series": ["The resistance of grain boundaries in TiN (rock salt): symmetric tilt about [1-10]", "The resistance of grain boundaries in TiN (rock salt): the misorientation of the (114) twin, on other planes through [1-10]", "The resistance of the Σ9 (114)[1-10] symmetric tilt boundary in cubic conductors"], "method": "Landauer transmission at zero bias between two semi-infinite perfect crystals, from plane-wave PAW DFT in our DFT code, in r²SCAN, PBEsol and LAK (the meta-GGA of Lebeda, Aschebrock and Kümmel), all on one structure. The junction's potential comes from a slab of 192 atoms, with about 15 Å or more of each crystal, k-points that span 57 Å or more, Fermi–Dirac occupations at 300 K and no search for lower electronic states. Each crystal's potential comes from a bulk run of its own. The plane waves fade out smoothly around 510 eV in r²SCAN, 480 eV in PBEsol and 570 eV in LAK. The conductance per area, G, is averaged over the electrons' energies at 300 K, with the atoms at rest, and is summed over 262 inequivalent k-points in r²SCAN, which the program refined. With G₁ and G₂ the perfect crystals' ballistic conductances, the specific resistance is 1/G − (1/G₁ + 1/G₂)/2, a formula that takes the arriving electrons' directions to be randomised. 1 fΩ m² is 10⁻¹⁵ Ω m². In r²SCAN, PBEsol and LAK we left out the program's second self-consistent run, at 300 K and on refined k-points.", "structure_found_by": "The clean boundary is flat, ordered and at 0 K. 621 trials on interatomic potentials, ranked by the learned potential PET-MAD, proposed its forms, at the crystal's own composition. r²SCAN relaxed the best in a periodic bicrystal, whose boundaries are about 13 Å apart, and this is the lowest that ended soundly, or the simplest that ties with it. It was then set between two perfect crystals at r²SCAN's lattice, which were held at the offset of that bicrystal's grains, and r²SCAN relaxed the 19 Å between them again, in a slab with about 7 Å or more of each.", "tests": "On 15 ordered grain boundaries in 11 conductors, 25 Å of each crystal in the slab changed the resistance by at most 0.5%. Relaxing a region about 10 Å thicker around each of those boundaries changed its resistance by at most 2%. As a second code, SIESTA with TBtrans repeated 200 of our smaller ordered boundaries in PBEsol, on the same structures and by the same formula. Of those, 95 had a guest, and 183 were drawn at random. It gave no result on 2 more. Our DFT code's whole resistance differed from SIESTA's by a median 1.3%, and by at most 20%.", "lab_check": "We found no usable measurement of the resistance of a boundary or fault in such a compound. On elemental metals' clean boundaries this method missed its lab check, as in earlier studies, since real polycrystals resisted up to several times as much.", "doubts": ["Some of these results are doubtful; see the notes after them."], "results": {"r²SCAN": {"specific_resistance_fOhm_m2": 2.1, "conductance_per_fOhm_m2": 0.3404, "perfect_crystal's_ballistic_conductance_per_fOhm_m2": 1.2, "percent_of_channels_reflected": 71.6, "program's_estimate_of_the_k_sum's_error_in_the_conductance_percent": 0.6}, "PBEsol": {"specific_resistance_fOhm_m2": 1.98, "conductance_per_fOhm_m2": 0.3555, "perfect_crystal's_ballistic_conductance_per_fOhm_m2": 1.2, "percent_of_channels_reflected": 70.3, "program's_estimate_of_the_k_sum's_error_in_the_conductance_percent": 0.6}, "LAK": {"specific_resistance_fOhm_m2": 2.19, "conductance_per_fOhm_m2": 0.3314, "perfect_crystal's_ballistic_conductance_per_fOhm_m2": 1.2, "percent_of_channels_reflected": 72.5, "program's_estimate_of_the_k_sum's_error_in_the_conductance_percent": 0.7}}, "range_across_methods_as_percent_of_their_mean": 10.0, "resistivity_that_one_such_boundary_across_a_line_every_10_nm_would_add_uOhm_cm": {"r²SCAN": 21.0, "PBEsol": 19.8, "LAK": 21.9}, "copper_calculated_likewise": {"boundary": "Σ5 (210)[001] symmetric tilt boundary", "specific_resistance_fOhm_m2": {"r²SCAN": 0.142, "PBEsol": 0.14, "LAK": 0.146}, "this_boundary's_over_that": {"r²SCAN": 15, "PBEsol": 14, "LAK": 15}}, "the_boundary": {"about": "In r²SCAN, for the clean boundary in the periodic bicrystal. A bond joins unlike atoms within 2.64 Å. An atom is disturbed if its neighbours lie, as a root mean square, over a tenth of the shortest bond from their places in either grain.", "lattice_constants_A": [4.232, 4.232, 4.232], "energy_J_m2": 2.567, "excess_volume_A3_per_A2": 1.12, "repeat's_area_A2": 38.0, "the_boundary's_plane_is": "a glide plane", "disturbed_atoms_per_nm2": 52.6, "net_bonds_missing_per_nm2": 21.1, "shortest_distances_A": {"bicrystal": {"N–N": 2.84, "N–Ti": 1.87, "Ti–Ti": 2.85}, "bulk": {"N–N": 2.99, "N–Ti": 2.12, "Ti–Ti": 2.99}}}, "its_electrons": {"method": "r²SCAN", "percent_reflected_at_0.15_eV_below_the_Fermi_level_at_it_and_0.15_eV_above": [74, 72, 70], "least_and_most_Bader_charge_e": {"between_the_crystals": {"N": [-1.92, -1.6], "Ti": [1.61, 1.93]}, "in_the_lower_crystal": {"N": -1.83, "Ti": 1.83}}}, "structure": {"repeat_in_the_plane_A": [[2.9926, 0.0, 0.0], [0.0, 12.6965, 0.0]], "lower_crystal": {"fills_the_heights_below_A": 3.553, "vectors_A": [[-2.9926, 0.0, 0.0], [0.0, -12.6965, 0.0], [1.4963, -4.9375, 0.4988]], "atoms_A": [["Ti", 0.748, 3.527, 3.303], ["N", 0.748, 5.643, 6.296]]}, "atoms_between_A": [["N", 2.244, 4.943, 3.788], ["Ti", 2.244, 11.281, 3.8], ["N", 0.748, 0.001, 4.288], ["Ti", 0.748, 6.349, 4.3], ["N", 2.244, 7.755, 4.811], ["Ti", 2.244, 1.416, 4.796], ["N", 0.748, 2.819, 5.305], ["Ti", 0.748, 9.168, 5.294], ["N", 2.244, 10.573, 5.805], ["Ti", 2.244, 4.24, 5.77], ["N", 0.748, 5.641, 6.302], ["Ti", 0.748, 11.993, 6.274], ["N", 2.244, 0.707, 6.768], ["Ti", 2.244, 7.053, 6.803], ["N", 0.748, 8.464, 7.29], ["Ti", 0.748, 2.109, 7.3], ["N", 2.244, 3.53, 7.778], ["Ti", 2.244, 9.868, 7.816], ["N", 0.748, 11.282, 8.285], ["Ti", 0.748, 4.924, 8.316], ["Ti", 2.244, -0.018, 8.724], ["N", 2.244, 6.336, 8.813], ["Ti", 0.748, 7.759, 9.273], ["N", 0.748, 1.4, 9.287], ["Ti", 2.244, 2.857, 9.769], ["N", 2.244, 9.173, 9.808], ["N", 0.748, 4.237, 10.292], ["Ti", 0.748, 10.631, 10.369], ["Ti", 2.244, 5.705, 10.747], ["N", 2.244, 12.013, 10.755], ["Ti", 0.748, 0.681, 11.14], ["N", 0.748, 7.013, 11.342], ["Ti", 2.244, 8.432, 11.703], ["N", 2.244, 2.027, 11.847], ["N", 0.748, 9.793, 12.138], ["Ti", 0.748, 3.332, 12.176], ["Ti", 0.748, 9.68, 14.004], ["N", 0.748, 3.445, 14.042], ["N", 2.244, 8.375, 14.333], ["Ti", 2.244, 2.084, 14.477], ["N", 0.748, 0.665, 14.839], ["Ti", 0.748, 7.029, 15.04], ["N", 2.244, 5.665, 15.426], ["Ti", 2.244, 12.053, 15.434], ["Ti", 0.748, 4.283, 15.812], ["N", 0.748, 10.585, 15.889], ["N", 2.244, 2.825, 16.373], ["Ti", 2.244, 9.205, 16.412], ["N", 0.748, 7.749, 16.894], ["Ti", 0.748, 1.411, 16.907], ["N", 2.244, -0.013, 17.367], ["Ti", 2.244, 6.331, 17.456], ["Ti", 0.748, 11.273, 17.864], ["N", 0.748, 4.933, 17.895], ["Ti", 2.244, 3.519, 18.365], ["N", 2.244, 9.878, 18.402], ["Ti", 0.748, 8.457, 18.88], ["N", 0.748, 2.116, 18.89], ["Ti", 2.244, 0.705, 19.377], ["N", 2.244, 7.055, 19.413], ["N", 0.748, 11.989, 19.878], ["Ti", 0.748, 5.645, 19.906], ["N", 2.244, 4.225, 20.375], ["Ti", 2.244, 10.589, 20.411], ["N", 0.748, 9.168, 20.875], ["Ti", 0.748, 2.82, 20.886], ["N", 2.244, 1.406, 21.37], ["Ti", 2.244, 7.765, 21.384], ["N", 0.748, 6.349, 21.893], ["Ti", 0.748, 0.001, 21.881], ["N", 2.244, 11.291, 22.393], ["Ti", 2.244, 4.932, 22.38]], "upper_crystal": {"fills_the_heights_above_A": 22.628, "vectors_A": [[2.9926, 0.0, 0.0], [0.0, 12.6965, 0.0], [-1.4963, 4.9375, 0.4988]], "atoms_A": [["Ti", 2.244, 9.17, 16.393], ["N", 2.244, 7.054, 19.386]]}}, "notes_on_the_results": {"doubts": ["In the transmission's longer slab r²SCAN leaves a force of 0.19 eV/Å on a relaxed atom."]}, "run_times": ["r²SCAN relaxation between two leads, in our DFT code (128 atoms): 159 s on 32 vCPUs (Intel Xeon).", "r²SCAN transmission in our DFT code (192 atoms): 78 s on one H100.", "PBEsol transmission in our DFT code (192 atoms): 70 s on one H100.", "LAK transmission in our DFT code (192 atoms): 88 s on one H100."]}